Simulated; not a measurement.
{"formula": "C4H12ORe", "space_group": "C2/c", "property": "band gap and magnetic moments under pressure", "method": {"name": "r²SCAN+rVV10, from cells of slightly less and more volume with the shape and atoms relaxed, at 0 K", "program": "dft", "known_error": "In our tests of r²SCAN on nine mostly stiff crystals without moments, the gap's dE/d ln V was on average 1.0 eV from the measured one and its dE/dP 7 meV per GPa, though a soft crystal's error per GPa can be many times that, and those tests say nothing of a magnet's slopes."}, "notes": ["Its molecules, chains or layers are only weakly bound to one another, so the modulus, and any slope per GPa, is rough.", "The slopes leave out spin–orbit coupling, which can change them.", "The remaining notes are on the crystal's structure and ground state.", "Without a U, the gap in r²SCAN+rVV10 of a compound with moments on an open d shell can be several times too narrow.", "The magnetic orders were compared without spin–orbit coupling, which is strong on Re, and can change which is lowest.", "r²SCAN+rVV10 can choose the wrong magnetic order, or give one to a crystal that really has none."], "caution": "Some of these results are doubtful; see the notes after them.", "structure": {"cell": {"a": 10.712, "b": 5.43, "c": 10.634, "beta": 90.44}, "sites": [["Re", "4e", 0, 0.1058, 0.25], ["H", "8f", 0.0442, 0.2237, 0.4942], ["H", "8f", 0.1007, 0.4573, 0.3929], ["H", "8f", 0.1387, 0.4555, 0.1462], ["H", "8f", 0.1613, 0.1769, 0.0625], ["H", "8f", 0.188, 0.1825, 0.4127], ["H", "8f", 0.242, 0.2273, 0.2078], ["C", "8f", 0.0937, 0.2583, 0.4065], ["C", "8f", 0.1547, 0.2576, 0.1564], ["O", "4e", 0, 0.7937, 0.25]], "relaxed_in": "r²SCAN+rVV10", "starting_structure": "a measured one from the Crystallography Open Database"}, "values": {"gap_slope_with_pressure_meV_per_GPa": -48.5, "gap_slope_with_log_volume_eV": 0.56, "least_direct_gap_slope_with_log_volume_eV": 0.41, "log_moment_slope_with_log_volume": 0.06, "hydrostatic_bulk_modulus_GPa": 11.5}, "ground_state": {"method": "r²SCAN+rVV10", "program": "dft", "energy_above_hull_meV_per_atom": 215, "band_gap_eV": 2.14, "band_gap_with_spin_orbit_eV": 2.1, "magnetic_order": "antiferromagnetic"}, "notes_on_the_results": {"notes": ["With 2% less and more volume (steps of 0.02 in ln V), and the shape and atoms relaxed, in the same magnetic order, the pressure changes by +0.25 and −0.21 GPa, which is a bulk modulus of 11.5 GPa. Each 1% of volume changes a by 0.35%, b by 0.33% and c by 0.32%, and the angles too.", "The r²SCAN+rVV10 gap changes by −12 meV when squeezed and by +11 meV when stretched, so dE/d ln V is 0.56 eV and dE/dP is −48.5 meV per GPa.", "The least direct gap changes by −8 meV when squeezed and by +8 meV when stretched, so its dE/d ln V is 0.41 eV and its dE/dP is −35.5 meV per GPa.", "The integral of the spin density's size, which is 0.07 μB per atom, changes by −0.13% when squeezed and by +0.11% when stretched, so d ln m/d ln V is 0.06.", "A slope of under 1 eV in the volume is within the method's error, so even its sign is unsure.", "The remaining notes are on the crystal's structure and ground state.", "Its volume ends 6% smaller than in the measured structure from which it began. The calculation leaves out thermal and zero-point expansion."]}, "run_times": {"this_property": ["r²SCAN+rVV10 relaxation in a fixed cell, 7 runs (72 atoms, 72 k-points, spin-polarised): from 35 s (1 step) to 99 s (7 steps) on 16 vCPUs (Intel Xeon), summing to 8.2 min.", "r²SCAN+rVV10 single point with band energies, 3 runs (72 atoms, 72 k-points, bands at 37 k-points, spin-polarised): 46 to 55 s each on 16 vCPUs (Intel Xeon), summing to 2.6 min.", "Together these used 2.9 vCPU-hours."]}}